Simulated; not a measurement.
{"formula": "PuTeBr", "space_group": "Cmcm", "property": "altermagnetism and spin splitting", "method": {"name": "r²SCAN+rVV10", "program": "dft", "known_error": "Its classing of a given order agreed with a second analysis for all 137 antiferromagnets in our tests, so it is as sure as the calculated order and structure."}, "notes": ["The values leave out spin–orbit coupling.", "The remaining notes are on the crystal's structure and ground state.", "A partly filled 5f shell has several states in r²SCAN, and a calculation can end in one that is up to 0.1 eV per atom above the lowest, with another gap and another ranking of the magnetic orders.", "The moments on plutonium are the spins alone, without the orbital moment, which opposes the spin and is usually as large or larger. The real moments on plutonium, and their order, may be quite different, or they may vanish. With five 5f electrons plutonium's real moment is about 1 μB at most, and with six it is zero, so a larger spin here doesn't mean a larger real moment.", "r²SCAN puts the filled 5f levels of plutonium too high and the empty ones too low, so the real gap may be much wider than r²SCAN's.", "r²SCAN+rVV10 can choose the wrong magnetic order, or give one to a crystal that really has none."], "values": {"is_altermagnet": false, "largest_spin_moment_within_a_sphere_μB": 4.84}, "structure": {"cell": {"a": 4.366, "b": 16.002, "c": 6.291}, "sites": [["Pu", "4c", 0, 0.1738, 0.25], ["Te", "4c", 0, 0.8156, 0.25], ["Br", "4c", 0, 0.5576, 0.25]], "relaxed_in": "r²SCAN+rVV10", "starting_structure": "a calculated one from the Alexandria database"}, "ground_state": {"method": "r²SCAN+rVV10", "program": "dft", "energy_above_hull_meV_per_atom": 70, "magnetic_order": "antiferromagnetic"}, "notes_on_the_results": {"notes": ["In the calculated order, spins are parallel out to 4.37 Å, and opposed in all of the Pu–Pu pairs at 4.54 Å and in none at 6.29 Å. The real crystal's pattern can be another.", "It isn't an altermagnet, since a translation takes one spin's atoms to the other's, which makes the two spins' bands the same at every k-point. None of the orders that were searched is one."]}}